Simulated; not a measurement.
{"formula": "InNb2F11", "space_group": "Ibam", "property": "Bader charges", "method": {"name": "r²SCAN, with Bader's analysis of the density", "program": "our DFT code", "known_error": "In our tests on over 100 crystals, our DFT code's and VASP's mean charges of an element differed by 0.01 e in the median, and by about 0.3 e at most, in perchlorates, where our DFT code's match a calculation with all the electrons."}, "notes": ["Sites are numbered by element in the order of the structure's list, and are given only where an element's atoms differ by 0.05 e or more.", "A Bader charge is not an oxidation state: in a salt it's usually smaller, and in an alloy it also counts how the atoms share the space.", "Our own script averages the atoms' charges, and gives any maximum of the density on a bond between two like atoms of a non-metal or metalloid to those atoms.", "The remaining notes are on the crystal's structure and ground state.", "The gap of a halide in r²SCAN is typically 25 to 35% too narrow, by our tests."], "values": {"mean_charges_e": {"In": 1.04, "Nb": 3.14, "F": -0.67}, "charges_of_unlike_sites_e": {"F1": -0.71, "F2": -0.68, "F3": -0.66, "F4": -0.65}, "mean_basin_volumes_Å3": {"In": 28.7, "Nb": 8.8, "F": 15.2}}, "structure": {"cell": {"a": 7.96, "b": 10.23, "c": 12.446}, "sites": [["In", "4a", 0, 0, 0.25], ["Nb", "8j", 0.1107, 0.3153, 0], ["F", "4d", 0.5, 0, 0], ["F", "8j", 0.1316, 0.7094, 0], ["F", "16k", 0.1007, 0.1825, 0.1058], ["F", "16k", 0.2351, 0.4018, 0.1074]], "relaxed_in": "r²SCAN", "starting_structure": "a calculated one from the Alexandria database"}, "ground_state": {"method": "r²SCAN", "program": "our DFT code", "energy_above_hull_meV_per_atom": 40, "magnetic_order": "none"}, "notes_on_the_results": {"notes": ["The basins leave out 16% of the cell, where the density is under 0.001 electrons per bohr³."]}, "run_times": {"this_property": ["Our DFT code, r²SCAN single point with Bader charges (28 atoms, 75 k-points): 14 s on 16 vCPUs (AMD EPYC)."]}}